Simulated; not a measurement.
{"formula": "Y3Rh4", "space_group": "R-3", "property": "electric field gradients and quadrupole couplings", "method": {"name": "r²SCAN", "program": "dft", "known_error": "In our tests on 74 crystals, 83 quadrupole couplings of various elements lay typically 10% from the measured ones, and within 25% four times in five, though small ones can be far off."}, "notes": ["The gradients are for atoms at rest. Vzz is the tensor's principal value of largest size. A site's number counts its element's sites in the structure's order."], "caution": "Some of these results are doubtful; see the notes after them.", "structure": {"cell": {"a": 12.566, "c": 5.789}, "sites": [["Y", "18f", 0.0399, 0.2177, 0.2103], ["Rh", "3a", 0, 0, 0], ["Rh", "3b", 0, 0, 0.5], ["Rh", "18f", 0.0477, 0.2504, 0.6888]], "relaxed_in": "r²SCAN", "starting_structure": "a calculated one from the Alexandria database"}, "values": {"sites": {"Y": {"Vzz_1e21_V_per_m2": -2.83, "asymmetry": 0.52}, "Rh1": {"Vzz_1e21_V_per_m2": -13.0, "asymmetry": 0.0, "Vzz_axis": "along c (towards a neighbouring Rh)"}, "Rh2": {"Vzz_1e21_V_per_m2": -2.53, "asymmetry": 0.0, "Vzz_axis": "along c (towards a neighbouring Rh)"}, "Rh3": {"Vzz_1e21_V_per_m2": -5.4, "asymmetry": 0.45, "Vzz_axis": "along its bonds to Rh and Y"}}}, "ground_state": {"method": "r²SCAN", "program": "dft", "energy_above_hull_meV_per_atom": 80, "magnetic_order": "none"}, "notes_on_the_results": {"notes": ["By Löwdin's projections, Rh1's d orbitals hold 8.49 electrons, and dxy + dx²−y² − (dxz + dyz)/2 − dz² is 0.00, with z along the axis of Vzz; Rh2's d orbitals hold 8.42 electrons, and dxy + dx²−y² − (dxz + dyz)/2 − dz² is +0.05, with z along the axis of Vzz; Rh3's d orbitals hold 8.51 electrons, and dxy + dx²−y² − (dxz + dyz)/2 − dz² is −0.02, with z along the axis of Vzz. These counts move charge from anions to cations, so they compare only between sites with like neighbours, and to about 0.03 electron. A positive imbalance makes Vzz more positive, but uneven p orbitals, which aren't counted, often outweigh it.", "At Y, a coarser mesh of k-points may change the gradient by up to a quarter, or by 0.04 × 10²¹ V/m² where it is small."]}, "run_times": {"this_property": ["r²SCAN single point with electric field gradients, 2 runs (14 atoms): 20 s (320 k-points) and 48 s (864 k-points) on 16 vCPUs (Intel Xeon).", "r²SCAN single point (14 atoms, 320 k-points): 20 s on 16 vCPUs (Intel Xeon).", "Together these used 23 vCPU-minutes."]}}